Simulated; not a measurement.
{"defect": "a vacancy of O", "passivant": "H", "place": "1.8 Å into the orthorhombic Hf₀.₅Zr₀.₅O₂ from interface 1, orthorhombic Hf₀.₅Zr₀.₅O₂(100) under amorphous SiO₂", "stack": "orthorhombic Hf₀.₅Zr₀.₅O₂(100) on amorphous SiO₂", "series": ["the passivants of one O vacancy (at O121, a vacancy of O) in a stack of orthorhombic Hf₀.₅Zr₀.₅O₂(100) on amorphous SiO₂, by the passivant", "H at the O vacancy of orthorhombic Hf₀.₅Zr₀.₅O₂ in a stack of orthorhombic Hf₀.₅Zr₀.₅O₂(100) on amorphous SiO₂, by its depth at interface 1, orthorhombic Hf₀.₅Zr₀.₅O₂(100) under amorphous SiO₂"], "model": "The clean cell has 261 atoms and is 11.3 × 11.3 Å in the plane. It repeats 13 Å of orthorhombic Hf₀.₅Zr₀.₅O₂ and 13 Å of amorphous SiO₂, with no vacuum. The periodic stack has 13 Å of orthorhombic Hf₀.₅Zr₀.₅O₂(100), at its own lattice, and 13 Å of amorphous SiO₂, with two abrupt interfaces and no hydrogen. The crystal's longest axis is normal to the interfaces, so it is polarised along them, and not across them. The glass was melted and quenched between the crystal's faces, with springs to keep the crystal whole, on the learned potential NEP89, and then annealed on the learned potential PET-MAD, while a restraint kept the layers from polarising along the normal. This one was chosen from 8 that r²SCAN relaxed, by their energies, gaps, built-in fields and odd coordinations. It was made with Hf, of which Zr then replaced half, in an ordered pattern. r²SCAN aged it by keeping whichever of 252 local disturbances lowered it, and relaxed its atoms and its period. It is one model of many possible local structures.", "method": "Plane-wave PAW DFT in our DFT code, with waves that fade out about a cutoff of 510 eV and end at 561, the one k-point (¼, ¼, ¼) and 0.01 eV of Gaussian smearing. The meta-GGA r²SCAN and the screened hybrid HSE06 each relaxed all the atoms, at a fixed lattice. The learned potential PET-MAD, which knows no charge, relaxed 36 starts of the bare defect and 46 with the passivant, and proposed their forms. Rough neutral single points, and then the relaxed states' orbitals, suggested which charges could be stable with the Fermi level between about -0.6 and 6.9 eV on HSE06's scale below. No charge past ±4 was tried, nor past ±2 in a cell that differs from the clean one only by an O atom or an added H. r²SCAN relaxed the likeliest forms, and any that were built by rule, with the charge +2, +1, 0, −1 or −2 when bare and +3, +2, +1, 0 or −1 with the passivant. In each charge that the bare defect or the passivated one held, it also relaxed any new form among the lowest two that another learned potential found from those forms and 32 or more distortions. For the bare and the passivated defect that search had two rounds, whose starts and forms are counted together, repeats included. The second had more and other distortions, and handed up to twice as many forms to r²SCAN. HSE06 relaxed the lowest of them, and further starts. Each charge's lowest state was then solved again with a free spin and a search for lower electronic states. A charge counts only if it stays at the defect, and its periodic images are removed by this study's own solution of Komsa and Pasquarello's model for layered dielectrics. The single points are only of the charges that HSE06 holds. So small a cell can't show a shallow level. A layer's band edges are calculated apart, in the same functional on a k-mesh, and lined up by the potential at its inner atoms. They are the bulk material's, and lack a thin layer's confinement, though a monolayer's are those of the lone sheet. A crystal's have r²SCAN's shift from spin–orbit coupling, which nothing else has, and a glass's lie in the tails of its bands. No energy has vibrations or temperature.", "known_errors": "Against 10 measured activation energies of H₂'s reaction with dangling bonds and of the H's loss, with zero-point terms, HSE06 was 0.35 eV off on average (16% of their size). That missed our marks, but beat predicting no change between like cases. The others' mean misses were: HISS 0.36 eV (17%), r²SCAN 0.39 eV (18%). At the Si and Ge of a channel, its barriers counted from H₂ in the gas were on average 0.33 eV too low (21%), and its energies to free an H atom 0.48 eV too high (18%). Some of the measured barriers count from H₂ dissolved in the oxide, which could move that first error by 0.1 eV (6%) either way. Those are all in Si, SiGe, SiC or SiO₂, and no other material's, passivant's or step's energy was checked. r²SCAN's anharmonic X–H stretches were on average 2.6% from 12 measured ones, some of them on free surfaces. That failed our check, as it did no better between like cases than predicting no change. Against 10 measured levels of dangling bonds at Si and SiC under SiO₂, HSE06 was 0.58 eV off on average (28% of the gap). That failed our check, as it did no better between like cases than predicting no change. On Si its +1/0 levels were on average 0.31 eV too low (28%), and its 0/−1 levels 0.13 eV too high (12%). On SiC those of a C adatom over a second-layer C, which may not be the measured centre, were 2.01 eV too high (62%). Against 46 measured levels of main-group defects in bulk crystals, placed in the middle of such stacks' channels, HSE06 gave a value for 43, and was 0.13 eV off on average (7% of the gap). That missed our marks, but beat predicting no change between like cases. Against 24 measured levels of transition metals placed likewise, HSE06 was 0.18 eV off on average (13% of the gap). That passed our check. Against 9 measured levels in insulators, which are less surely assigned, HSE06 gave a value for 7, and was 0.54 eV off on average (8% of the insulator's calculated gap), mostly too low. That missed our marks, but beat predicting no change between like cases. Against 36 measured valence offsets at insulators, HSE06 was 0.73 eV off on average (36% of their size), mostly too low. That missed our marks, but beat predicting no change between like cases. HSE06's isotropic hyperfine couplings were a median of 22% from 9 measured ones. That missed our marks, but beat predicting no change between like cases. A 4×4 k-mesh moved r²SCAN's formation energies of seven defects by up to 0.03 eV (about 1%) in a stack on Si that is 12 Å wide, and a Si vacancy's by 0.18 eV (about 5%) in one of 11 Å. The search for forms had one round unless the method says two, and it can miss a lower one, above all in a glass. After one round, a harder search put some charge over 0.1 eV lower in r²SCAN in 18 of 70 random defects, by 0.55 eV on average (19% of those formation energies) and up to 1.3. After two, a third round did so in 8 of 50 others, by 0.47 eV on average (23% of those formation energies) and up to 1.0. A state with fewer than two unpaired electrons had our DFT code's light search for lower electronic states, and its standard one lowered none of 180 such states. In 139 defects, VASP's r²SCAN levels on the same structures differed by 0.02 eV on average (0.8% of the first layer's HSE06 gap). In 73 cases drawn at random, a wider search from another seed found a passivated form over 0.1 eV lower in r²SCAN for 21, by up to 3.44 eV (74% of its binding energy). In 69 cases, VASP's r²SCAN binding energy on the same structures differed by 0.03 eV on average (0.5%).", "notes": ["In HSE06's charge +3 the passivant has left the vacancy's neighbours, and bonds only to O243. The vacancy has itself moved or spread, so that charge's energies and levels include a rearrangement, which the bare defect's may lack. ", "In HSE06's charge +2 the passivant has left the vacancy's neighbours, and bonds only to O243. The vacancy has itself moved or spread, so that charge's energies and levels include a rearrangement, which the bare defect's may lack. ", "The lone interstitial: In HSE06's charge +1 it brings the new bond O94–H262. In HSE06's charge −1 it brings the new bonds Hf30–H262, Zr34–H262 and Hf40–O55.", "Where a charge has rebonded, that goes into its binding and reaction energies too.", "Bare: In HSE06's charge +2 every held start rebonded, so that the defect left the site at which it was made, or spread into the glass. A level to a charge that stayed includes that rearrangement, which needn't be undone when the carrier returns.", "Bare: At a level outside the gap of orthorhombic Hf₀.₅Zr₀.₅O₂, one of the two charges would in time give its carrier to those bands. It stays at the defect here, since this thin cell's gap is wider or its own atoms hold it.", "With the passivant: In r²SCAN charge +3 lies 0.33 eV lower, by its relaxation alone, once the defect has moved to a site nearby, which isn't counted here.", "With the passivant: In HSE06 these atoms have left their sites in the clean stack, by up to 2.6 Å: in charge +3 and +2, O225 and O243. The energies and levels of such a charge include that rearrangement.", "With the passivant: In HSE06's charge +3 and +2 the stack has rebonded well beyond the defect, and an atom over 5 Å away has moved by over 1 Å. Its energy and levels include that rearrangement.", "With the passivant: In charge +3 it lies 0.2 Å into the orthorhombic Hf₀.₅Zr₀.₅O₂ from interface 1, orthorhombic Hf₀.₅Zr₀.₅O₂(100) under amorphous SiO₂.", "With the passivant: In charge +2 it lies 0.3 Å into the orthorhombic Hf₀.₅Zr₀.₅O₂ from interface 1, orthorhombic Hf₀.₅Zr₀.₅O₂(100) under amorphous SiO₂.", "The interstitial H that some binding energies count from isn't at the named place in every charge. In HSE06 its charge +1 lies 4.1 Å into the orthorhombic Hf₀.₅Zr₀.₅O₂."], "conventions": "Edges, levels and orbitals count from each functional's own valence edge of orthorhombic Hf₀.₅Zr₀.₅O₂, where that layer comes nearest to the bare defect, though a lone interstitial inside that layer counts from the edge at its own place. A built-in field makes that edge vary with depth, which moves any energy that changes the charge. A binding energy is what it takes to remove the passivant, and a reaction energy is negative where passivation gives energy off. An energy at an edge or at mid-gap has the Fermi level there in orthorhombic Hf₀.₅Zr₀.₅O₂, and each defect in its lowest held charge. Atoms keep their numbers in the clean stack, added ones follow those, and z runs across the layers. Each near atom is at its periodic image nearest the defect, so a bond may cross the cell's edge. An IAO charge is an atom's charge in our DFT code's intrinsic atomic orbitals.", "band_edges_eV": {"HSE06": {"orthorhombic Hf₀.₅Zr₀.₅O₂": {"valence": 0.0, "conduction": 5.57}, "amorphous SiO₂": {"valence": -0.59, "conduction": 6.88}}, "HISS": {"orthorhombic Hf₀.₅Zr₀.₅O₂": {"valence": 0.0, "conduction": 6.44}, "amorphous SiO₂": {"valence": -0.64, "conduction": 7.9}}, "TASK": {"orthorhombic Hf₀.₅Zr₀.₅O₂": {"valence": 0.0, "conduction": 5.2}, "amorphous SiO₂": {"valence": -0.59, "conduction": 7.91}}, "r²SCAN": {"orthorhombic Hf₀.₅Zr₀.₅O₂": {"valence": 0.0, "conduction": 4.45}, "amorphous SiO₂": {"valence": -0.5, "conduction": 5.86}}, "G₀W₀ from HSE06, in the bulk crystal, on HSE06's scale, with no like correction to the defect's levels": {"known_error": "G₀W₀'s edges aren't shown to be better than the hybrids'. It has no vertex terms or vibrations, its gap of Si is 1.41 eV, or 26% over the 1.12 measured at room temperature, and a start from r²SCAN made seven crystals' gaps 6 to 15% narrower.", "orthorhombic Hf₀.₅Zr₀.₅O₂": {"valence": -0.77, "conduction": 5.62}}}, "binding_energy_eV": {"against a free H atom": {"with both in charge +2": {"HSE06": 0.3, "HISS": 0.42, "r²SCAN": 0.33}, "with both in charge +1": {"HSE06": 3.67, "HISS": 3.76, "r²SCAN": 3.7}, "with both in charge 0": {"HSE06": 2.72, "HISS": 2.87, "r²SCAN": 2.85}, "with both in charge −1": {"HSE06": 3.45, "HISS": 3.42, "r²SCAN": 3.62}, "at the valence edge": {"HSE06": 4.66, "HISS": 5.24, "r²SCAN": 3.96}, "at mid-gap": {"r²SCAN": 1.73}, "at the conduction edge": {"HSE06": 2.92, "HISS": 2.84, "r²SCAN": 3.4}}, "against interstitial H, as found at one place 6.2 Å into the orthorhombic Hf₀.₅Zr₀.₅O₂": {"at the conduction edge, where HSE06 gives that the charge −1": {"HSE06": 0.11, "r²SCAN": 0.78}}}, "effect on the gap of orthorhombic Hf₀.₅Zr₀.₅O₂": {"bare, it has a deep level in the gap, with a charge that has rebonded; with the passivant, it has a deep level in the gap, but in charge +3 the passivant has left the vacancy": ["HSE06", "HISS", "TASK", "r²SCAN"]}, "lowest_held_charges_as_the_Fermi_level_rises_through_that_gap": {"bare": {"HSE06": ["+2", "0", "−2"], "HISS": ["+2", "0", "−2"], "TASK": ["+2", "0", "−2"], "r²SCAN": ["+2", "0", "−2"]}, "passivated": {"HSE06": ["+3", "+1", "−1"], "HISS": ["+3", "+1", "−1"], "TASK": ["+3", "+1", "−1"], "r²SCAN": ["+3", "+1", "−1"]}}, "charge_transition_levels_eV": {"bare": {"+2/+1, which are never the lowest together in HSE06": {"HSE06": 5.91, "HISS": 6.71, "TASK": 5.52, "r²SCAN": 5.08}, "+2/0": {"HSE06": 4.95, "HISS": 5.69, "TASK": 4.54, "r²SCAN": 4.2}, "+1/0, which are never the lowest together in HSE06": {"HSE06": 3.99, "HISS": 4.67, "TASK": 3.56, "r²SCAN": 3.32}, "0/−1, which are never the lowest together in HSE06": {"HSE06": 5.26, "HISS": 5.96, "TASK": 4.94, "r²SCAN": 4.43}, "0/−2": {"HSE06": 5.14, "HISS": 5.91, "TASK": 4.82, "r²SCAN": 4.33}, "−1/−2, which are never the lowest together in HSE06": {"HSE06": 5.03, "HISS": 5.87, "TASK": 4.69, "r²SCAN": 4.23}}, "passivated": {"+3/+2, which are never the lowest together in HSE06": {"HSE06": 4.36, "HISS": 4.83, "TASK": 4.05, "r²SCAN": 3.63}, "+3/+1": {"HSE06": 3.45, "HISS": 4.1, "TASK": 2.77, "r²SCAN": 2.67}, "+2/+1, which are never the lowest together in HSE06": {"HSE06": 2.53, "HISS": 3.37, "TASK": 1.49, "r²SCAN": 1.71}, "+1/0, which are never the lowest together in HSE06": {"HSE06": 4.94, "HISS": 5.56, "TASK": 4.72, "r²SCAN": 4.17}, "+1/−1": {"HSE06": 4.73, "HISS": 5.49, "TASK": 4.32, "r²SCAN": 3.92}, "0/−1, which are never the lowest together in HSE06": {"HSE06": 4.52, "HISS": 5.42, "TASK": 3.93, "r²SCAN": 3.66}}}, "agreement_of_the_functionals": {"spread_of_the_binding_energy_at_mid-gap": "0.29 eV, or 15% of HSE06's binding energy", "all_give_the_reaction_with_the_elements_one_sign": true}, "bare_at_mid-gap_in_HSE06": [{"charge": "+2", "net_spin_moment_mu_B": 0, "atoms": [{"atom": "Hf46", "bonds_angstrom": {"O225": 1.977, "O243": 1.981, "O117": 2.012, "O233": 2.114, "O103": 2.19, "O98": 2.308}, "iao_charge": 1.57, "iao_charge_in_the_clean_stack": 1.56}, {"atom": "Zr41", "bonds_angstrom": {"O120": 2.094, "O243": 2.097, "O92": 2.111, "O214": 2.117, "O107": 2.152, "O190": 2.187, "O241": 2.348}, "iao_charge": 1.64, "iao_charge_in_the_clean_stack": 1.62}, {"atom": "Hf37", "bonds_angstrom": {"O83": 2.06, "O80": 2.093, "O107": 2.143, "O66": 2.185, "O118": 2.213, "O98": 2.215, "O243": 2.224}, "iao_charge": 1.56, "iao_charge_in_the_clean_stack": 1.55}, {"atom": "Zr42", "bonds_angstrom": {"O106": 2.013, "O118": 2.07, "O130": 2.119, "O132": 2.156, "O98": 2.215, "O197": 2.311}, "iao_charge": 1.69, "iao_charge_in_the_clean_stack": 1.64}, {"atom": "O243", "bonds_angstrom": {"Hf46": 1.981, "Zr41": 2.097, "Hf37": 2.224}, "bond_angles_degrees": [103.4, 108.0, 142.8], "iao_charge": -0.78, "iao_charge_in_the_clean_stack": -0.7}, {"atom": "Zr45", "bonds_angstrom": {"O137": 1.909, "O127": 2.049, "O100": 2.081, "O117": 2.113, "O134": 2.124, "O101": 2.263}, "iao_charge": 1.6, "iao_charge_in_the_clean_stack": 1.57}, {"atom": "O225", "bonds_angstrom": {"Si177": 1.63, "Hf46": 1.977}, "bond_angles_degrees": [135.4], "iao_charge": -0.84, "iao_charge_in_the_clean_stack": -0.86}], "distances_across_the_defect_angstrom": {"Zr41–Hf37": 3.39, "Hf46–Hf37": 3.4, "Hf46–Zr41": 3.87}, "new_bonds_angstrom": {"Zr31–O130": 2.75, "Hf37–O243": 2.22, "Zr41–O243": 2.1, "Hf48–O250": 2.81}, "broken_bonds_angstrom": {"Zr42–O243": 3.59, "Zr45–O225": 3.63}, "largest_move_of_a_host_atom_angstrom": {"within 5 Å": 2.9, "beyond": 0.99}, "included_correction_for_periodic_images_eV": 0.12}], "passivated_in_HSE06": [{"charge": "+3", "net_spin_moment_mu_B": 0, "atoms": [{"atom": "H262", "bonds_angstrom": {"O243": 0.971}, "iao_charge": 0.41}, {"atom": "Zr31", "bonds_angstrom": {"O51": 2.046, "O81": 2.072, "O101": 2.085, "O79": 2.124, "O67": 2.227, "O130": 2.253, "O98": 2.456}, "iao_charge": 1.63, "iao_charge_in_the_clean_stack": 1.62}, {"atom": "O117", "bonds_angstrom": {"Hf46": 1.962, "Zr45": 2.057, "Hf40": 2.213}, "bond_angles_degrees": [107.8, 107.9, 143.0], "iao_charge": -0.75, "iao_charge_in_the_clean_stack": -0.77}, {"atom": "Zr42", "bonds_angstrom": {"O118": 2.025, "O106": 2.037, "O130": 2.107, "O132": 2.165, "O98": 2.307, "O199": 2.41, "O197": 2.573}, "iao_charge": 1.69, "iao_charge_in_the_clean_stack": 1.64}, {"atom": "O243", "bonds_angstrom": {"H262": 0.971, "Hf46": 2.161, "Zr41": 2.169}, "bond_angles_degrees": [111.4, 114.6, 134.0], "iao_charge": -0.8, "iao_charge_in_the_clean_stack": -0.7}, {"atom": "Zr45", "bonds_angstrom": {"O137": 1.897, "O117": 2.057, "O127": 2.078, "O134": 2.132, "O100": 2.168, "O101": 2.338, "O135": 2.639, "O244": 2.755}, "iao_charge": 1.6, "iao_charge_in_the_clean_stack": 1.57}, {"atom": "O225", "bonds_angstrom": {"Si177": 1.619, "Hf46": 1.973}, "bond_angles_degrees": [130.6], "iao_charge": -0.84, "iao_charge_in_the_clean_stack": -0.86}, {"atom": "Hf48", "bonds_angstrom": {"O145": 1.943, "O128": 1.997, "O241": 2.033, "O197": 2.093, "O250": 2.302}, "iao_charge": 1.63, "iao_charge_in_the_clean_stack": 1.65}], "new_bonds_angstrom": {"Zr31–O130": 2.25, "Zr41–O243": 2.17, "Zr42–O199": 2.41, "Zr45–O135": 2.64, "Zr45–O244": 2.75, "Hf48–O250": 2.3, "Hf49–O106": 2.42, "O243–H262": 0.97}, "broken_bonds_angstrom": {"Zr31–O117": 3.13, "Zr42–O243": 3.65, "Zr45–O225": 3.73, "Hf48–O107": 2.89, "Hf48–O118": 3.05}, "largest_move_of_a_host_atom_angstrom": {"within 5 Å": 2.66, "beyond": 1.05}, "included_correction_for_periodic_images_eV": 0.34, "near_atoms_angstrom": {"O243": [-0.21, 0.03, 1.08], "H262": [-0.88, -0.2, 1.75], "Hf46": [1.0, -1.68, 0.54], "Zr41": [-0.21, 2.12, 0.5], "O107": [-1.75, 1.31, -0.69], "O98": [-0.67, -2.13, -0.68], "Hf37": [-1.46, -0.4, -1.83], "O92": [1.01, 1.98, -1.16], "O83": [0.46, -0.49, -2.52], "O214": [1.68, 1.8, 1.42], "O103": [2.56, -1.05, -0.83], "O233": [2.56, -0.72, 1.67], "Zr35": [2.22, 0.59, -2.15], "O118": [-3.06, -1.1, -0.59], "O225": [0.21, -2.55, 2.12], "Si169": [2.37, 0.71, 2.38], "O241": [-2.0, 2.26], "O197": [-2.82, -0.76, 2.17], "Zr42": [-2.55, -2.72, 0.52], "O117": [1.87, -3.35, -0.01], "Hf48": [-3.62, 1.05, 1.5], "Zr31": [-0.3, -4.05, -2.17], "Hf40": [3.19, -2.89, -1.73], "O127": [2.11, 4.15, -0.17], "O51": [-0.76, -2.78, -3.7], "O79": [1.58, -3.36, -2.89], "O130": [-1.87, -4.38, -0.58], "Si177": [0.62, -3.92, 2.88], "O128": [-4.56, 2.09, 0.08], "O106": [-4.14, -3.36, -0.58], "O134": [0.46, -5.08, 1.72], "O132": [-4.1, -2.86], "O199": [-2.13, -4.63, 1.92], "O135": [2.72, 4.13, 2.34], "O250": [-5.27, -0.53, 1.75], "O101": [0.47, -5.5, -0.88], "O244": [2.23, -4.09, 3.09], "Zr45": [2.27, -5.27, 0.6], "O145": [-4.76, 1.76, 2.9], "O100": [3.27, -4.92, -1.29], "O81": [-1.85, -5.25, -2.84], "O67": [0.56, 5.65, -3.43], "O137": [4.06, -5.19, 1.22]}}, {"charge": "+2", "net_spin_moment_mu_B": 1, "atoms": [{"atom": "H262", "bonds_angstrom": {"O243": 0.972}, "iao_charge": 0.41}, {"atom": "Zr42", "bonds_angstrom": {"O132": 2.175, "O130": 2.208, "O106": 2.224, "O118": 2.271, "O98": 2.446, "O199": 2.448, "O197": 2.452}, "iao_charge": 1.37, "iao_charge_in_the_clean_stack": 1.64}, {"atom": "Zr31", "bonds_angstrom": {"O81": 2.064, "O51": 2.072, "O101": 2.082, "O79": 2.157, "O98": 2.266, "O130": 2.271, "O67": 2.301}, "iao_charge": 1.63, "iao_charge_in_the_clean_stack": 1.62}, {"atom": "O117", "bonds_angstrom": {"Hf46": 1.949, "Zr45": 2.042, "Hf40": 2.222}, "bond_angles_degrees": [107.2, 107.4, 143.5], "iao_charge": -0.74, "iao_charge_in_the_clean_stack": -0.77}, {"atom": "O243", "bonds_angstrom": {"H262": 0.972, "Hf46": 2.14, "Zr41": 2.186}, "bond_angles_degrees": [108.2, 113.0, 137.0], "iao_charge": -0.79, "iao_charge_in_the_clean_stack": -0.7}, {"atom": "Zr45", "bonds_angstrom": {"O137": 1.891, "O117": 2.042, "O127": 2.076, "O134": 2.131, "O100": 2.144, "O101": 2.328, "O244": 2.79}, "iao_charge": 1.59, "iao_charge_in_the_clean_stack": 1.57}, {"atom": "O225", "bonds_angstrom": {"Si177": 1.631, "Hf46": 1.996}, "bond_angles_degrees": [129.6], "iao_charge": -0.85, "iao_charge_in_the_clean_stack": -0.86}], "new_bonds_angstrom": {"Zr31–O130": 2.27, "Zr41–O243": 2.19, "Zr42–O199": 2.45, "Zr45–O244": 2.79, "Hf48–O250": 2.4, "Hf49–O106": 2.48, "O243–H262": 0.97}, "broken_bonds_angstrom": {"Zr31–O117": 3.04, "Zr42–O243": 3.5, "Zr45–O225": 3.72}, "largest_move_of_a_host_atom_angstrom": {"within 5 Å": 2.65, "beyond": 1.08}, "hirshfeld_spins": {"Zr42": 0.74}, "hyperfine_couplings_MHz": [{"atom": "Zr42", "isotope": "Zr-91", "isotropic": 130.6, "principal_values": [87.4, 132.1, 172.4]}, {"atom": "O106", "isotope": "O-17", "isotropic": -3.1, "principal_values": [-11.9, 0.5, 2.1]}, {"atom": "H262", "isotope": "H-1", "isotropic": -1.2, "principal_values": [-5.7, -3.6, 5.7]}, {"atom": "O118", "isotope": "O-17", "isotropic": 0.3, "principal_values": [-5.3, 2.8, 3.5]}], "localised_orbitals": [{"eV": 3.7, "spin": "up", "filling": 1.0, "share_on_the_near_atoms": 0.8, "largest_shares": {"Zr42": 0.66}}], "included_correction_for_periodic_images_eV": 0.16}, {"charge": "+1", "net_spin_moment_mu_B": 0, "atoms": [{"atom": "H262", "bonds_angstrom": {"Hf46": 2.073, "Zr41": 2.168, "Hf37": 2.384}, "bond_angles_degrees": [101.9, 105.9, 152.2], "iao_charge": -0.36}], "new_bonds_angstrom": {"Hf37–H262": 2.38, "Zr41–H262": 2.17, "Hf46–H262": 2.07}, "largest_move_of_a_host_atom_angstrom": {"within 5 Å": 0.18, "beyond": 0.12}, "included_correction_for_periodic_images_eV": 0.02}, {"charge": "0", "net_spin_moment_mu_B": 1, "atoms": [{"atom": "H262", "bonds_angstrom": {"Hf46": 2.058, "Zr41": 2.162, "Hf37": 2.292}, "bond_angles_degrees": [104.3, 108.8, 145.6], "iao_charge": -0.35}, {"atom": "Zr41", "bonds_angstrom": {"O214": 2.103, "O107": 2.161, "H262": 2.162, "O120": 2.175, "O190": 2.198, "O92": 2.25, "O241": 2.34}, "iao_charge": 1.27, "iao_charge_in_the_clean_stack": 1.62}], "new_bonds_angstrom": {"Hf37–H262": 2.29, "Zr41–H262": 2.16, "Hf46–H262": 2.06}, "largest_move_of_a_host_atom_angstrom": {"within 5 Å": 0.21, "beyond": 0.22}, "hirshfeld_spins": {"Zr41": 0.6}, "hyperfine_couplings_MHz": [{"atom": "Zr41", "isotope": "Zr-91", "isotropic": 41.0, "principal_values": [12.1, 45.0, 65.8]}, {"atom": "O241", "isotope": "O-17", "isotropic": -25.4, "principal_values": [-28.6, -24.0, -23.5]}, {"atom": "H262", "isotope": "H-1", "isotropic": -9.1, "principal_values": [-17.7, -12.0, 2.3]}, {"atom": "O107", "isotope": "O-17", "isotropic": -7.1, "principal_values": [-16.3, -3.0, -2.1]}], "localised_orbitals": [{"eV": 4.24, "spin": "up", "filling": 1.0, "share_on_the_near_atoms": 0.79, "largest_shares": {"Zr41": 0.5, "H262": 0.08}}], "included_correction_for_periodic_images_eV": 0.0}, {"charge": "−1", "net_spin_moment_mu_B": 0, "atoms": [{"atom": "H262", "bonds_angstrom": {"Hf46": 2.074, "Hf37": 2.12, "Zr41": 2.248}, "bond_angles_degrees": [107.2, 114.1, 136.1], "iao_charge": -0.32}, {"atom": "Si169", "bonds_angstrom": {"O254": 1.625, "O233": 1.677, "O214": 1.682}, "bond_angles_degrees": [101.7, 102.2, 108.9], "iao_charge": 1.0, "iao_charge_in_the_clean_stack": 1.77}, {"atom": "O242", "bonds_angstrom": {"Si154": 1.638, "Zr44": 2.152, "Hf50": 2.238}, "bond_angles_degrees": [108.6, 121.8, 126.4], "iao_charge": -0.86, "iao_charge_in_the_clean_stack": -0.88}], "new_bonds_angstrom": {"Hf37–H262": 2.12, "Zr41–H262": 2.25, "Hf46–H262": 2.07}, "broken_bonds_angstrom": {"Si169–O242": 3.05}, "largest_move_of_a_host_atom_angstrom": {"within 5 Å": 1.07, "beyond": 0.16}, "localised_orbitals": [{"eV": 2.69, "spin": "both", "filling": 1.0, "share_on_the_near_atoms": 0.86, "largest_shares": {"Si169": 0.45, "H262": 0.08, "O233": 0.07, "O214": 0.07}}], "included_correction_for_periodic_images_eV": 0.02}], "hydrogen's_vibrations_in_r²SCAN": {"charge": "+3", "stretches_with_only_that_bond's_atoms_moving_per_cm": [{"bond": "O243–H262", "length_angstrom": 0.975, "with_H": {"harmonic": 3573, "anharmonic_fundamental": 3358}, "with_D": {"harmonic": 2601, "anharmonic_fundamental": 2488}}], "harmonic_modes_of_its_H_with_all_other_atoms_held_per_cm": [540, 932, 3469], "their_zero_point_energy_eV": {"H": 0.306, "D": 0.217}}, "higher_forms_with_the_passivant": {"charge +2": {"r²SCAN": [{"net_spin_moment_mu_B": 1, "new_bonds_angstrom": {"O243–H262": 0.97}}]}, "charge +1": {"r²SCAN": [{"eV_higher": 1.78, "net_spin_moment_mu_B": 0, "new_bonds_angstrom": {"O243–H262": 0.97}}, {"eV_higher": 2.39, "net_spin_moment_mu_B": 2, "new_bonds_angstrom": {"Zr31–O130": 2.3, "Zr41–O243": 2.19, "Zr42–O199": 2.46, "Zr45–O135": 2.8, "Zr45–O244": 2.83, "Hf48–O250": 2.42, "Hf49–O106": 2.4, "O243–H262": 0.97}, "broken_bonds_angstrom": {"Zr31–O117": 3.12, "Zr42–O243": 3.53, "Zr45–O225": 3.74}}, {"eV_higher": 2.77, "net_spin_moment_mu_B": 0, "new_bonds_angstrom": {"O83–H262": 0.97}}, {"eV_higher": 3.21, "net_spin_moment_mu_B": 0, "new_bonds_angstrom": {"Zr35–H262": 2.23, "Hf50–H262": 2.4, "O92–H262": 0.98}}]}, "charge 0": {"r²SCAN": [{"eV_higher": 0.68, "net_spin_moment_mu_B": 1, "new_bonds_angstrom": {"Hf37–H262": 2.31, "Zr41–H262": 2.22, "Hf46–H262": 2.08}, "broken_bonds_angstrom": {"Si169–O242": 2.77}}]}, "charge −1": {"r²SCAN": [{"eV_higher": 0.64, "net_spin_moment_mu_B": 0, "new_bonds_angstrom": {"Hf46–H262": 2.1}}, {"eV_higher": 0.67, "net_spin_moment_mu_B": 0, "new_bonds_angstrom": {"Zr31–O130": 2.42, "Zr41–H262": 1.98, "Zr42–O199": 2.35, "Hf48–H262": 2.07, "Hf49–O250": 2.43}, "broken_bonds_angstrom": {"Zr41–O241": 3.41}}, {"eV_higher": 0.72, "net_spin_moment_mu_B": 0, "new_bonds_angstrom": {"Hf37–H262": 2.2, "Zr41–H262": 2.16, "Hf46–H262": 2.15}}, {"eV_higher": 3.36, "net_spin_moment_mu_B": 0, "new_bonds_angstrom": {"Hf50–O92": 2.37, "O83–H262": 0.97}}]}}, "run_times": ["r²SCAN relaxation in our DFT code, 53 runs (260 to 262 atoms): 116 to 2,185 s each on 16 vCPUs (AMD EPYC, AMD EPYC 9755, AMD EPYC 9R45, Intel Xeon, Intel Xeon 6975P-C, Intel Xeon Platinum 8488C).", "search of the defect's forms with the learned potential PET-MAD, 6 runs (260 to 262 atoms): 123 to 385 s each on 16 vCPUs (AMD EPYC, Intel Xeon).", "r²SCAN single point with a search for lower states in our DFT code, 16 runs (260 to 262 atoms): 239 to 1,577 s each on 16 vCPUs (AMD EPYC, AMD EPYC 9755, Intel Xeon, Intel Xeon 6975P-C, Intel Xeon Platinum 8488C).", "r²SCAN rough single points on the proposed forms in our DFT code, 13 runs (260 to 262 atoms): 110 to 740 s each on 16 vCPUs (AMD EPYC, AMD EPYC 9755, Intel Xeon, Intel Xeon 6975P-C).", "relaxations with a learned potential, and not DFT, 27 runs (260 to 262 atoms): 6 to 20 s each on one shared H100.", "HSE06 relaxation in our DFT code, 5 runs (261 to 262 atoms): 552 to 1,072 s each on 16 vCPUs (AMD EPYC, Intel Xeon).", "HSE06 single point with a search for lower states in our DFT code (261 atoms): 51 s on one H200.", "HSE06 relaxation in our DFT code, 11 runs (260 to 261 atoms): 24 to 53 s each on one H100.", "HSE06 single point with a search for lower states in our DFT code, 10 runs (260 to 261 atoms): 54 to 85 s each on one H100.", "HISS single point with a search for lower states in our DFT code, 6 runs (260 to 261 atoms): 70 to 146 s each on one H100.", "TASK single point with a search for lower states in our DFT code, 5 runs (260 atoms): 21 to 34 s each on one H100.", "TASK single point with a search for lower states in our DFT code, 6 runs (261 atoms): 261 to 908 s each on 16 vCPUs (AMD EPYC, Intel Xeon).", "r²SCAN relaxation in our DFT code, 22 runs (261 to 262 atoms): 14 to 28 s each on one H100.", "r²SCAN single point with a search for lower states in our DFT code (261 atoms): 26 s on one H100.", "HISS single point with a search for lower states in our DFT code, 5 runs (261 atoms): 1,553 to 2,653 s each on 32 vCPUs (AMD EPYC, Intel Xeon).", "r²SCAN displacements of hydrogen in our DFT code (261 atoms): 1,067 s on 16 vCPUs (Intel Xeon).", "HSE06 relaxation in our DFT code, 3 runs (262 atoms): 1,800 to 3,422 s each on 32 vCPUs (Intel Xeon).", "HSE06 single point with a search for lower states in our DFT code, 3 runs (262 atoms): 1,405 to 2,190 s each on 32 vCPUs (Intel Xeon)."]}